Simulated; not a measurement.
{"material": "amorphous Ge₄₉Te₅₁", "family": "selector and phase-change alloys", "design": {"base": "Ge", "second": "Te", "second_percent": 51, "third": null, "third_percent": 0, "fourth": null, "fourth_percent": 0}, "nominal_atomic_percent": {"Ge": 49.0, "Te": 51.0}, "method": "One cell of this glass, which learned potentials quenched from the melt and DFT then relaxed. One cell's values scatter about the glass's. The melts were cooled under a load, which was chosen to bring six trial glasses near their measured densities. So fast a quench leaves more disorder than a real glass has, and the composition may really crystallise or unmix. VASP then calculated the cells in r²SCAN+rVV10 at one k-point, without spin. A cell counts as relaxed if no force is over 0.15 eV/Å. A learned potential proposes how the ions follow a strain or a field, and directions in which it slides are pinned. That can leave one cell's modulus a fifth too high. The moduli are Voigt's averages, an upper bound. Neighbours are counted within 0.4 Å of the sum of their covalent radii but not across four-membered rings, and their means are over the atoms. The mean bond length averages each kind of bond's median. The formation energy is from the elements' crystals and molecules, whose runs had their own cutoff and k-meshes, with no correction. The electrons' responses are plain r²SCAN's. The spectrum is of independent electrons on a finer mesh, with the empty bands raised by HSE06's shift. Tauc's line is fitted where α is 100,000 to 400,000 per cm. The index is at 1550 nm, from that spectrum alone. The index leaves out the defects' absorption, below the Tauc gap or under 0.25 eV in r²SCAN. A nearly gapless cell's index can be a fifth from the others'.", "check_against_measurements": {"summary": "Against measurements on chalcogenide films and glasses, this method's mean error, and its root-mean-square error in a change, were: density 3% low and 4% (32 cases, and 1 with no value); Young's modulus 14% low and 20% (32 cases); index 7% high and 11% (18 cases); dielectric constant κ 4% high and 24% (8 cases, and 2 with no value); Tauc gap 22% low and 29% (27 cases). Over amorphous materials of all sorts, they were 1% high and 2% for 50 bond lengths, and 1% high and 13% for 53 coordination numbers. Between like materials the Tauc gap did no better than predicting no change. There were too few cases to judge dielectric constant κ. No formation energy or thermal conductivity was compared.", "properties": {"density": {"bar": "met", "least_change_taken_as_resolved": "10%"}, "Young's modulus": {"bar": "missed, with an error in a change of 20%, against a bar of 13% and 44% for predicting no change", "least_change_taken_as_resolved": "22%"}, "refractive index": {"bar": "missed, with an error in a change of 11%, against a bar of 3.5% and 22% for predicting no change", "least_change_taken_as_resolved": "13%"}, "mean bond length": {"bar": "missed, with an error in a change of 2.7% among films, against a bar of 2% and 22% for predicting no change", "least_change_taken_as_resolved": "4%"}, "mean coordination number": {"bar": "missed, with an error in a change of 13% (15% among films), against a bar of 10% and 69% for predicting no change", "least_change_taken_as_resolved": "17%"}}, "failed": {"Tauc gap, between like materials": "an error in a change of 29%, against a bar of 9% and 24% for predicting no change"}}, "atoms_in_the_cell": {"Ge": 49, "Te": 51}, "density_g_per_cm3": 5.61, "youngs_modulus_gpa": 32.239, "mean_coordination": 3.0, "mean_bond_length_angstrom": 2.735, "formation_energy_ev_per_atom": 0.066, "bulk_modulus_gpa": 23.656, "shear_modulus_gpa": 12.664, "failures": [], "structure_from_the_learned_potential": {"cubic_cell_side_angstrom": 14.271, "positions_angstrom": {"Ge": [[6.347, 1.067, 2.724], [13.699, 10.226, 8.237], [13.604, 7.132, 11.964], [7.819, 9.271, 5.868], [6.605, 6.567, 3.195], [10.099, 6.077, 7.788], [7.558, 7.459, 13.938], [13.905, 3.791, 13.625], [2.664, 3.057, 3.876], [8.693, 11.807, 8.649], [0.294, 12.305, 7.0], [5.761, 5.334, 7.202], [7.037, 14.056, 11.437], [3.384, 8.509, 2.124], [10.206, 0.565, 1.93], [3.189, 14.055, 4.37], [2.63, 3.086, 10.812], [0.998, 13.713, 2.809], [12.664, 9.656, 10.486], [3.699, 7.252, 9.762], [0.367, 10.244, 3.77], [14.077, 0.365, 0.822], [8.467, 3.126, 6.343], [14.145, 10.566, 14.178], [7.534, 10.237, 2.315], [6.879, 11.217, 12.941], [7.226, 4.976, 13.893], [7.398, 1.884, 12.826], [12.243, 1.12, 5.614], [4.087, 12.706, 8.463], [13.23, 3.353, 3.913], [0.455, 5.201, 8.872], [2.618, 8.792, 6.311], [7.29, 13.437, 5.572], [12.877, 3.332, 11.314], [6.451, 2.502, 4.828], [7.026, 11.067, 10.474], [10.702, 0.888, 8.932], [12.163, 6.384, 6.134], [8.074, 1.596, 0.993], [11.127, 12.444, 2.089], [8.491, 5.075, 9.824], [13.928, 13.432, 11.185], [13.597, 6.844, 2.011], [10.893, 10.255, 13.204], [7.918, 8.736, 10.265], [3.538, 7.013, 13.108], [10.678, 8.763, 4.128], [3.393, 12.954, 11.935]], "Te": [[4.415, 6.053, 1.339], [4.697, 4.564, 4.709], [13.034, 12.908, 3.995], [8.262, 5.793, 5.744], [12.48, 12.885, 14.039], [1.443, 8.103, 0.139], [2.637, 11.336, 5.715], [11.278, 1.218, 11.438], [8.964, 11.714, 0.125], [1.86, 11.513, 1.568], [5.267, 3.396, 13.126], [11.575, 5.573, 3.655], [9.786, 1.278, 4.404], [12.211, 2.232, 1.291], [0.995, 4.235, 2.288], [9.347, 11.057, 4.347], [11.258, 3.019, 7.593], [5.15, 0.76, 6.321], [6.05, 12.768, 3.247], [12.385, 9.368, 2.115], [1.164, 8.22, 8.432], [6.463, 11.312, 7.024], [5.615, 9.205, 14.054], [12.088, 5.649, 10.193], [4.689, 0.515, 10.329], [0.269, 2.514, 9.446], [9.764, 8.704, 8.373], [1.697, 7.638, 4.094], [1.553, 1.631, 5.708], [4.4, 10.72, 10.37], [4.884, 8.02, 7.423], [1.206, 0.867, 12.934], [8.182, 0.196, 8.824], [3.782, 1.421, 2.073], [1.539, 5.182, 12.205], [12.753, 9.056, 5.957], [8.349, 4.064, 1.833], [5.386, 13.174, 13.817], [0.09, 5.022, 6.213], [8.845, 7.718, 1.93], [10.885, 11.628, 10.886], [6.93, 3.27, 8.706], [0.67, 10.864, 11.563], [3.296, 4.755, 8.704], [5.661, 8.981, 4.093], [11.794, 13.293, 7.522], [9.515, 8.017, 12.248], [12.216, 5.971, 14.037], [1.529, 13.547, 8.988], [9.099, 3.923, 12.265], [6.393, 6.634, 10.639]]}}, "structure_relaxed_by_dft": {"cubic_cell_side_angstrom": 14.39, "positions_angstrom": {"Ge": [[6.364, 0.958, 2.697], [13.877, 10.396, 8.298], [13.726, 7.27, 12.345], [7.847, 9.298, 5.945], [6.728, 6.511, 3.283], [10.273, 6.12, 7.985], [7.589, 7.503, 14.061], [13.953, 3.787, 13.684], [2.71, 3.081, 3.829], [8.762, 11.917, 8.746], [0.355, 12.462, 6.99], [5.901, 5.427, 7.122], [7.139, 14.126, 11.466], [3.43, 8.573, 2.184], [10.265, 0.494, 1.937], [3.253, 14.201, 4.335], [2.591, 3.102, 10.937], [1.013, 13.806, 2.811], [12.822, 9.787, 10.58], [3.747, 7.283, 9.913], [0.353, 10.301, 3.81], [14.178, 0.42, 0.831], [8.618, 3.349, 6.168], [14.211, 10.646, 14.171], [7.585, 10.283, 2.341], [6.869, 11.247, 13.092], [7.3, 4.982, 14.046], [7.446, 1.87, 12.919], [12.388, 0.95, 5.627], [4.134, 12.854, 8.588], [13.422, 3.354, 4.011], [0.616, 5.336, 8.933], [2.751, 8.906, 6.366], [7.353, 13.443, 5.602], [12.889, 3.495, 11.347], [6.521, 2.402, 4.816], [7.056, 11.184, 10.609], [10.732, 0.914, 8.959], [12.374, 6.426, 6.282], [8.118, 1.544, 0.995], [11.249, 12.465, 2.091], [8.511, 5.169, 9.932], [14.085, 13.668, 11.202], [13.706, 6.855, 2.078], [10.948, 10.3, 13.327], [7.91, 8.804, 10.343], [3.572, 7.0, 13.232], [10.803, 8.774, 4.105], [3.4, 13.078, 12.008]], "Te": [[4.451, 6.126, 1.363], [4.795, 4.474, 4.72], [13.116, 13.033, 4.005], [8.4, 6.088, 5.782], [12.602, 13.013, 14.171], [1.473, 8.16, 0.11], [2.682, 11.501, 5.775], [11.313, 1.341, 11.471], [8.979, 11.784, 0.143], [1.748, 11.563, 1.54], [5.323, 3.434, 13.24], [11.733, 5.625, 3.767], [9.9, 1.172, 4.464], [12.248, 2.25, 1.307], [0.975, 4.213, 2.243], [9.378, 11.058, 4.365], [11.184, 3.055, 7.563], [5.215, 0.722, 6.384], [5.981, 12.79, 3.346], [12.527, 9.436, 2.129], [1.274, 8.454, 8.502], [6.496, 11.379, 7.144], [5.585, 9.214, 14.207], [12.193, 5.905, 10.366], [4.762, 0.526, 10.433], [0.214, 2.661, 9.515], [9.76, 8.794, 8.419], [1.701, 7.756, 4.155], [1.604, 1.681, 5.704], [4.409, 10.826, 10.501], [5.011, 8.096, 7.609], [1.21, 0.942, 13.044], [8.191, 0.199, 8.88], [3.831, 1.412, 2.008], [1.512, 5.267, 12.289], [12.763, 9.144, 6.083], [8.429, 4.024, 1.86], [5.327, 13.171, 13.93], [0.218, 5.073, 6.259], [8.93, 7.745, 1.919], [10.972, 11.723, 11.018], [7.08, 3.349, 8.562], [0.716, 11.085, 11.58], [3.416, 4.752, 8.836], [5.687, 8.93, 4.118], [11.884, 13.389, 7.623], [9.529, 8.097, 12.313], [12.248, 5.985, 14.253], [1.56, 13.784, 9.022], [9.162, 3.916, 12.415], [6.386, 6.691, 10.878]]}}, "run_times": ["melt and quench on a learned NEP in LAMMPS, and an anneal on PET-MAD-S 1.6, 6 runs (100 atoms): 895 to 1,823 s each on 4 vCPUs (AMD EPYC).", "r²SCAN+rVV10 relaxation in VASP, 5 runs (100 atoms): 539 to 1,268 s each on 16 vCPUs (AMD EPYC, Intel Xeon).", "r²SCAN response to a field in VASP, 2 runs (100 atoms): 1,639 to 1,883 s each on 16 vCPUs (Intel Xeon).", "r²SCAN+rVV10 force constants in VASP, 2 runs (100 atoms): 369 to 578 s each on 16 vCPUs (AMD EPYC, Intel Xeon).", "r²SCAN+rVV10 elastic constants in VASP, 5 runs (100 atoms): 666 to 1,557 s each on 16 vCPUs (AMD EPYC, Intel Xeon).", "HSE06 levels in VASP, 4 runs (100 atoms): 142 to 271 s each on 16 vCPUs (AMD EPYC, Intel Xeon).", "r²SCAN optical spectrum in VASP, 4 runs (100 atoms): 361 to 577 s each on 16 vCPUs (AMD EPYC, Intel Xeon).", "r²SCAN response to a field in VASP, with no result, 2 runs: 49 to 136 s each on 16 vCPUs (AMD EPYC, Intel Xeon)."]}